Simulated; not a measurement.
{"formula": "KCaGeCl5", "space_group": "C2/c", "property": "orbital make-up of the electronic states", "method": {"name": "r²SCAN+rVV10, with Löwdin's projections of the states", "program": "our DFT code", "known_error": "In our tests on 61 crystals, our DFT code and VASP agreed within 0.05 eV on a centre and 1 point on a share nine times in ten, but another choice of orbitals often changes a share by 10 to 60% of itself, and typically moves a centre by 0.1 eV, or by 0.3 for an early metal's d and 0.7 for a metal's p."}, "notes": ["Our DFT code projects the states on free atoms' orbitals, made orthogonal by Löwdin's method, and our own script averages over energy, so counts and shares are approximate.", "A shell's centre is the mean energy of the middle 80% of its filled states, over all its element's atoms, and its marks are the means around their 10% and 90% points. Its count includes its share of the bonds, so a formally empty shell has one too.", "Energies are from the valence-band top, and states are counted down to −17 eV. A shell may have gaps between its marks, so its centre is a mean and needn't be a level. Weight in a distant band can pull a mark far out, and the centre too.", "The shares of the highest filled and the lowest empty state are means over any states that are degenerate with them. Those within 0.3 eV can differ, since a flatter band nearby can outweigh that state.", "The rest of the states lies in shells that aren't named, such as most elements' outer s, or in no orbital, as between the atoms. Most metals' empty p shells aren't projected on, so their neighbours' counts and shares take in part of that weight.", "The empty d shell of Ca is projected on for the shares, and not for the counts.", "The d shell of Ca is wide enough to take in part of the neighbours' states, so its weight in the filled states can be too high.", "The remaining notes are on the crystal's structure and ground state.", "The gap of a halide in r²SCAN+rVV10 is typically 25 to 35% too narrow, by our tests."], "structure": {"cell": {"a": 9.712, "b": 10.815, "c": 9.775, "beta": 113.96}, "sites": [["K", "4e", 0, 0.0813, 0.25], ["Ca", "4c", 0.25, 0.25, 0], ["Ge", "4e", 0, 0.4899, 0.25], ["Cl", "4e", 0, 0.7946, 0.25], ["Cl", "8f", 0.0269, 0.3351, 0.0878], ["Cl", "8f", 0.2086, 0.0163, 0.0815]], "relaxed_in": "r²SCAN+rVV10", "starting_structure": "a calculated one from the Alexandria database"}, "values": {"filled_shells": {"K 3p": {"electrons_per_atom": 6.0, "centre_eV": -12.18, "lower_mark_eV": -12.2, "upper_mark_eV": -12.1}, "Ge 4s": {"electrons_per_atom": 1.9, "centre_eV": -5.49, "lower_mark_eV": -9.8, "upper_mark_eV": -0.2}, "Ge 4p": {"electrons_per_atom": 1.5, "centre_eV": null, "lower_mark_eV": null, "upper_mark_eV": -1.7}, "Cl 3p": {"electrons_per_atom": 5.6, "centre_eV": -2.28, "lower_mark_eV": -3.7, "upper_mark_eV": -1.2}}, "shares_within_0.3_eV_of_the_valence_band_top_percent": {"Cl 3p": 67, "Ge 4s": 25, "Ge 4p": 5, "Ca 3d": 1, "the rest": 2}, "shares_within_0.3_eV_of_the_conduction_band_bottom_percent": {"Ge 4p": 63, "Cl 3p": 14, "Ca 3d": 11, "the rest": 12}, "shares_of_the_highest_filled_state_percent": {"Cl 3p": 69, "Ge 4s": 24, "Ge 4p": 5, "Ca 3d": 1, "the rest": 1}, "shares_of_the_lowest_empty_state_percent": {"Ge 4p": 58, "Ca 3d": 18, "Cl 3p": 11, "the rest": 12}}, "ground_state": {"method": "r²SCAN+rVV10", "program": "our DFT code", "energy_above_hull_meV_per_atom": 73, "magnetic_order": "none"}, "notes_on_the_results": {"notes": ["Part of Ge 4p lies far down, among the s bands, which pull its lower mark down to −14.7 eV, and can pull its centre too, which comes out at −4.80 eV, so neither is given as a value.", "The highest energy at which K 3p holds most of the states is −12.08 eV, and the next band begins 4.65 eV above that."]}, "run_times": {"this_property": ["Our DFT code, r²SCAN+rVV10 single point with density of states, 2 runs (16 atoms, 48 k-points, 448-point k-mesh for the density of states): 53 to 54 s each on 16 vCPUs (Intel Xeon).", "Of these, the runs added for the analysis of the shells (methods run: r²SCAN+rVV10) used 14 vCPU-minutes.", "Of these, the runs added for the analysis of the band edges (methods run: r²SCAN+rVV10) used 14 vCPU-minutes.", "A calculation may also rest on runs that weren't added for it."]}}